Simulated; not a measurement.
{"step": "H2O* + Cl* → HCl* + OH*", "face": "Mo₃Si(110)", "about": "Part of a network of reactions for the thermal atomic layer deposition of Mo3Si on itself. The slab was cut from the crystal at rev-vdW-DF2's lattice (a = 4.891 Å), and is 6.7 Å thick, with its lowest 44% of atoms held and Si outermost. In rev-vdW-DF2 it had the lowest surface energy of 15 endings of 5 low-index faces that aren't polar, each in its smallest cell, at chemical potentials midway between those of the film's equilibria with its two neighbouring solids. In rev-vdW-DF2's tests of this slab with Cl, CO and an adatom, a finer k-mesh than the energies' moved an energy of adsorption by up to 0.008 eV (0.5%), a wider cell (where the site was the same) by 0.005 eV (0.3%), and more held layers by 0.05 eV (3.1%), where the percentages are of those energies' mean size.", "method": "Plane-wave PAW DFT in our DFT code. rev-vdW-DF2 made the structures and vibrations, from starts that learned potentials proposed, and r²SCAN+rVV10, optB88-vdW and RPBE are single points on those structures. optB88-vdW is close kin to rev-vdW-DF2, so their agreement shows little, and RPBE has no dispersion, so it binds large fragments too weakly. A star marks what is adsorbed. Each fragment is alone in its cell on a clean face, where a film that grows is crowded and rough. Energies are electronic, with no zero-point energy unless they say so. The slab is Mo48Si24, with its lowest 32 atoms held, in a cell of 1.35 nm² by 22.5 Å, with a dipole correction. Its k-mesh is 2×2 shifted for structures and 3×3 shifted for energies, which are extrapolated from a Gaussian smearing of 0.2 eV. Each energy had a search for lower electronic states. rev-vdW-DF2's also tested for a magnet, and the other methods have spin only where it found one. Wavenumbers are with the slab held still, so by the reduced mass the stretch of a bond to one of its atoms is too low, by up to about half where that atom is much the lighter. Reactants and products are each at their lowest found, and apart, from runs that aren't among those timed here. Atoms count as bonded within 1.22 times the sum of their covalent radii plus 0.1 Å, and hollows of different stacking aren't told apart.", "search": "The learned potential PET-MAD began 18 scans and 40 guesses with the bonds half made, and refined the lowest, which it also tried at 24 other places. Another learned potential climbed from 32 copies of the lowest tops. DFT tried 2 of the lowest paths, and a lower one may exist. Moves between sites and conformers are taken to be faster than the step. One calculator jumped between all these structures, which is the likely cause of any warning on its trajectory's energy.", "known_errors": ["Against 15 barriers of small molecules on Ru, Rh, Ir and NiAl, derived from measurements (three are those of functionals that match molecular beams, one of them RPBE), the mean absolute error was 0.41 eV (46% of the mean size) in rev-vdW-DF2, 0.50 (55%) in r²SCAN+rVV10, 0.35 (39%) in optB88-vdW and 0.16 (18%) in RPBE. On average rev-vdW-DF2 put the 7 from the gas 0.56 eV (77%) too low, the 5 splittings on the surface 0.29 eV (31%) too low and the 3 recombinations 0.28 eV (22%) too high. In rev-vdW-DF2, 29 differences between them of over 0.2 eV (0.87 on average) were 58% off, and 86% had the right sign. So rev-vdW-DF2 missed our pass mark (0.2 eV and 25%, with differences under 50% off and 85% right in sign). RPBE met it. Trends between faces are barely tested. No measured case had a halogen, a precursor or a large ligand, or was on Mo or a silicide.", "A random 162 steps were searched again on PET-MAD alone, about three times as hard and from another seed. In rev-vdW-DF2 its top was over 0.1 eV lower (about 14% of a typical barrier) in 24, and that much higher in 11. Only 10 of the lower ones were converged saddles that lead to the products, and those were at most 0.5 eV lower.", "As a test of the program alone, VASP made r²SCAN+rVV10 single points on the same structures for 1099 steps of smaller fragments without spin. Its barriers differed from our DFT code's by a mean 0.004 eV (0.6% of their mean size), and by at most 0.03."], "outcome": "The top is a saddle that was converged on DFT's forces, with a negative curvature along its mode. DFT relaxations from its two sides gave the structures before and after it. Those could stop at 0.05 eV/Å, so either may be a shelf and no true minimum.", "top_above_the_reactants_eV": {"rev-vdW-DF2": 0.64, "r²SCAN+rVV10": 0.66, "optB88-vdW": 0.62, "RPBE": 0.61, "range": "0.05 eV, 8% of their mean size (0.04 eV without RPBE)"}, "reaction_energy_eV": {"rev-vdW-DF2": 0.59, "r²SCAN+rVV10": 0.63, "optB88-vdW": 0.56, "RPBE": 0.47, "range": "0.16 eV, 28% of their mean size (0.07 eV without RPBE)", "signs": "agree"}, "rates": {"about": "By transition-state theory, at kT/h over the highest in free energy of the top and the two sides, with no tunnelling, diffusion or count of equivalent paths. Where two fragments meet, a constant is per site, and is to be multiplied by both coverages. The adsorbate's atoms vibrate harmonically on a rigid slab, with imaginary modes and those under 50 cm⁻¹ raised to that, which understates the entropy of what is loosely bound.", "°C": [200, 300, 400], "forward": {"rev-vdW-DF2_zero_point_change_to_the_top_eV": -0.13, "rev-vdW-DF2_prefactor_over_the_top_at_300_°C_per_s": "2.7e+13", "log10_rate_constant_per_s": {"rev-vdW-DF2": [7.9, 8.9, 9.7], "r²SCAN+rVV10": [7.8, 8.8, 9.5], "optB88-vdW": [8.2, 9.1, 9.8], "RPBE": [8.3, 9.2, 9.9], "range": [0.5, 0.4, 0.4], "range_without_RPBE": [0.4, 0.3, 0.3]}}, "backward": {"rev-vdW-DF2_zero_point_change_to_the_top_eV": 0.0, "rev-vdW-DF2_prefactor_over_the_top_at_300_°C_per_s": "2.9e+12", "log10_rate_constant_per_s": {"rev-vdW-DF2": [11.9, 12.0, 12.1], "r²SCAN+rVV10": [12.2, 12.2, 12.3], "optB88-vdW": [11.8, 11.9, 12.0], "RPBE": [11.0, 11.2, 11.4], "range": [1.2, 1.0, 0.9], "range_without_RPBE": [0.4, 0.3, 0.3]}}}, "in_rev-vdW-DF2": {"apart": {"H2O*": "O to 1 Mo", "Cl*": "Cl to 1 Mo and 1 Si", "HCl*": "no bond to the slab", "OH*": "O to 1 Si"}, "along_the_path": {"before": {"eV_against_the_top_on_the_structures_mesh": -0.71, "parting_O1–H3_Å": 1.04, "forming_H3–Cl4_Å": 1.88, "bonded": "O to 1 Si; Cl to 1 Mo"}, "top": {"eV_against_the_top_on_the_structures_mesh": 0.0, "parting_O1–H3_Å": 3.56, "forming_H3–Cl4_Å": 1.31, "bonded": "O to 1 Mo and 1 Si"}, "after": {"eV_against_the_top_on_the_structures_mesh": -0.01, "parting_O1–H3_Å": 3.89, "forming_H3–Cl4_Å": 1.34, "bonded": "O to 1 Mo and 1 Si"}}, "at_the_top": {"bonds_to_the_slab_Å": {"O1–Si(s)": [1.75], "O1–Mo(s)": [2.46]}, "own_bonds_Å": {"O1–H2": 0.98, "H3–Cl4": 1.31}, "bader_charge_e": -0.81, "bader_charges_e": {"O1": -1.35, "H2": 0.56, "H3": 0.29, "Cl4": -0.31}, "work_function_eV": {"clean": 4.7, "with_it": 4.56}, "d_band_centre_of_the_bonded_atoms_when_clean_eV": -0.28, "largest_move_of_a_slab_atom_Å": 0.1, "wavenumbers_cm-1": "124i 54 63 73 142 149 191 522 574 836 2586 3564", "structure_Å": "O1 0.00 0.00 1.34; H2 0.28 0.90 1.60; H3 1.58 -3.08 2.20; Cl4 2.62 -2.34 2.52; Mo(s) -1.51 0.22 -0.59; Si(s) 0.93 -0.65 0.02"}}, "run_times": ["a search for a fragment's poses with the learned potential PET-MAD (75 atoms): 124 s on 16 vCPUs (AMD EPYC).", "a search for a step's saddles with the learned potential PET-MAD (76 atoms): 643 s on 16 vCPUs (AMD EPYC).", "rev-vdW-DF2 search for a saddle and its ends in our DFT code, with the learned potential PET-MAD choosing the steps, 3 runs (76 atoms): 316 to 3,175 s each on 16 vCPUs (AMD EPYC).", "rev-vdW-DF2 relaxation of a slab in our DFT code (72 atoms): 31 s on 16 vCPUs (AMD EPYC).", "rev-vdW-DF2 single point on a slab in our DFT code, with a search for lower electronic states, 3 runs (72 to 76 atoms): 19 to 259 s each on 16 vCPUs (AMD EPYC).", "r²SCAN+rVV10 single point on a slab in our DFT code, with a search for lower electronic states, 2 runs (72 to 76 atoms): 95 to 132 s each on 16 vCPUs (AMD EPYC).", "optB88-vdW single point on a slab in our DFT code, with a search for lower electronic states, 2 runs (72 to 76 atoms): 30 to 72 s each on 16 vCPUs (AMD EPYC).", "RPBE single point on a slab in our DFT code, with a search for lower electronic states, 2 runs (72 to 76 atoms): 39 to 60 s each on 16 vCPUs (AMD EPYC, Intel Xeon).", "searches for saddles and their ends with a learned potential, and not DFT (76 atoms): 22 s on one shared H100.", "rev-vdW-DF2 relaxation of a held top in our DFT code, with the learned potential PET-MAD choosing the steps (76 atoms): 105 s on 16 vCPUs (AMD EPYC).", "rev-vdW-DF2 force constants of an adsorbate by finite differences in our DFT code (76 atoms): 480 s on 16 vCPUs (AMD EPYC)."]}